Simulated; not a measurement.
{"material": "A free film of α (corundum, R-3c) Al2O3 with (01-12) faces, 8 layers of cations thick, at its crystal's own lattice, with 1 × (H2O taken up) on each face of the cell", "series": ["A free film of α (corundum, R-3c) Al2O3 with (01-12) faces, 8 layers of cations thick, at its crystal's own lattice, with both faces ended alike. What changes is the ending.", "A free film of a compound in the phase α (corundum, R-3c) with (01-12) faces, 8 layers of cations thick, at its crystal's own lattice, with 1 × (H2O taken up) on each face of the cell. What changes is the compound.", "A free film of α (corundum, R-3c) Al2O3 with (01-12) faces, 8 layers of cations thick, at its crystal's own lattice, with n × (H2O taken up) on each face of the cell. What changes is the number n."], "method": "Plane-wave PAW DFT in VASP 6.6.1, with static nuclei and a 600 eV cutoff, on a neutral periodic film of Al16O26H4 with 14 Å of vacuum and a dipole correction. It was cut from the crystal's r²SCAN+rVV10 structure (indexed on a cell of 4.750, 4.750 and 12.963 Å at 90.0°, 90.0° and 120.0°), with a face of 4.750 × 5.118 Å at 90.0°. Energies are on a 3×3 k-mesh. Levels are on a 4×4 one with Γ, which can miss a band's edge, and so are HSE06's energies, as differences from r²SCAN+rVV10's. One-shot HSE06 is HSE06's energy and levels on r²SCAN+rVV10's orbitals, without self-consistency. There is no vibrational energy, substrate or electrode. The learned potential PET-MAD, with an electrostatic term of ours, relaxed 620 arrangements of a face on 2 cuts of the crystal, with the inside held, and then 59 whole films. It also relaxed 3 starts made from the forms that like films take at another thickness or strain, in a smaller cell or in a like compound. With steps from PET-MAD, r²SCAN+rVV10 relaxed 3 structures, and this is the lowest that keeps the phase. The others ended +0.95 and +1.10 eV from it. No larger cell was searched, and no other phase unless this film or a like one fell into it. Every atom was free, with no symmetry. The other functionals' values are single points on that structure and on its crystal's. By our own marks, a film keeps its phase if at most a twentieth of its middle layers' bonds break, as few are new, and as vectors they lie within 0.35 Å of the crystal's on average. A bond that moves by over 1.2 Å counts as broken.", "known_errors": ["r²SCAN+rVV10's adsorption energies of water, with no vibrations, against 10 heats measured on oxides' powders: 39% off on average (our mark is 25%), and 10 are too large in size; the changes between them are 59% off (mark 50%), and 26 of 33 go the right way. This missed our marks.", "r²SCAN+rVV10's adsorption energies of water and ammonia, with no vibrations, against 6 from thermal desorption off single faces of TiO2 and MgO: 24% off on average (our mark is 25%), and 5 are too large in size; the changes between them are 40% off (mark 50%), and 6 of 6 go the right way. This met our marks.", "r²SCAN+rVV10's surface energies with water, against 7 measured on powders: 62% off on average (our mark is 25%), and 0 are too large in size; the changes between them are 92% off (mark 50%), and 13 of 17 go the right way. This missed our marks.", "The crystals' ionisation energies in HSE06, one-shot or self-consistent, against 9 from photoemission on oxides and GaN: 7% off on average (our mark is 10%), and 3 are too large in size; the changes between them are 71% off (mark 50%), and 24 of 27 go the right way. This missed our marks.", "A search with twice the effort, from another seed, found a lower form, by over 0.02 J/m², in 3 of 34 films with an ending or moved ions that keep their phase. The largest gain was 0.09 J/m², or 8% of their mean surface energy.", "The records give the forms so found, but a film with no such start may have missed as much.", "With hydrogen on the faces, the levels depend on which of several nearly tied arrangements is lowest. In 33 of our first 94 watered films with several forms, those within 0.1 eV of each other differed by over 0.5 eV in the vacuum's step, and by up to 1.9 eV, or 30% of an ionisation energy.", "In PBEsol, Quantum ESPRESSO's energies for each area differ from VASP's by 1.1% on average, in 82 of our bare films.", "On average over the 27 of our bare Al2O3 films that had both, one-shot HSE06 differs from self-consistent HSE06 by 0.2% in the energy for each area, +0.06 eV (+0.8%) in the ionisation energy and -0.01 eV (-0.2%) in the gap."], "thickness_at_the_crystal's_density_nm": 1.39, "r²SCAN+rVV10_phase": "Of the 72 bonds that its middle has as cut, it has broken 0, and it has made 0 new. As vectors they lie 0.02 Å from the crystal's. The coordination there is 5.8. So it keeps its phase.", "energies": {"about": "The film's energy over that of its crystal and the gases, for the area of its two faces, so it's their mean. The cell takes up 2 H2O, as free molecules at 0 K.", "surface_energy_J_per_m2": {"r²SCAN+rVV10": 0.696, "r²SCAN": 0.562, "PBEsol": 0.477, "LDA": 0.429, "one-shot HSE06": 0.577, "spread_as_percent_of_the_main_value": 38}, "the_compound's_usual_phase": "α (corundum, R-3c)", "the_film's_energy_over_that_phase's_crystal_and_the_gases_meV_per_cation": {"r²SCAN+rVV10": 131.9, "r²SCAN": 106.5, "PBEsol": 90.5, "LDA": 81.4, "one-shot HSE06": 109.4}, "coverage": "4.11 × (H2O taken up) per nm²", "energy_of_the_change_from_the_bare_film_eV": {"for": "each (H2O taken up)", "r²SCAN+rVV10": -2.263, "r²SCAN": -2.112, "PBEsol": -2.059, "LDA": -2.434, "one-shot HSE06": -1.858, "methods_agree_on_the_sign": "yes"}}, "r²SCAN+rVV10_stress": {"about": "The film's stress beyond its crystal's, as the mean of its two faces. It's positive where a face would shrink, and x is along the cell's first axis.", "surface_stress_N_per_m": {"xx": 3.54, "yy": 3.33, "xy": 0.0}}, "levels_eV": {"the_top's_vacuum_over_the_bottom's": {"r²SCAN+rVV10": 0.0, "r²SCAN": 0.0, "PBEsol": 0.0, "LDA": 0.0}, "about_the_edges": "Against the vacuum beside each face. The film's own edges are its last filled and first empty levels, wherever in the film they lie. The crystal's edges are those of the bulk, placed by the mean potential at the middle layers' cations, so they leave out surface states and confinement.", "the_film's_own_edges": {"r²SCAN+rVV10": {"top": {"ionisation_energy": 6.95, "electron_affinity": 1.64}, "bottom": {"ionisation_energy": 6.95, "electron_affinity": 1.64}, "gap": 5.32}, "one-shot HSE06": {"top": {"ionisation_energy": 7.8, "electron_affinity": 1.52}, "bottom": {"ionisation_energy": 7.8, "electron_affinity": 1.52}, "gap": 6.28}}, "the_crystal's_edges": {"r²SCAN+rVV10": {"top": {"ionisation_energy": 7.23, "electron_affinity": 0.04}, "bottom": {"ionisation_energy": 7.23, "electron_affinity": 0.04}, "gap": 7.19}, "one-shot HSE06": {"top": {"ionisation_energy": 8.04, "electron_affinity": -0.09}, "bottom": {"ionisation_energy": 8.04, "electron_affinity": -0.09}, "gap": 8.14}}, "change_in_the_crystal's_ionisation_energy_from_the_bare_film_as_the_faces'_mean": {"r²SCAN+rVV10": -0.06, "one-shot HSE06": -0.06, "methods_agree_on_the_sign": "yes"}}, "r²SCAN+rVV10_structure": {"about": "Coordinations are Hoppe's effective ones, with their weighted bond lengths. An anion's charge is Bader's, with its hydrogens'. A face's anions are those down to 1.2 Å under its outer layer of cations.", "space_group_within_0.05_A": "P2/c", "its_cut_leaves_two_like_faces": true, "the_crystal": {"coordination": 5.8, "bond_A": 1.899, "bader_charge_e": 2.52, "anions": ["6 O on 4 cations at 1.91 Å, -1.68 e"]}, "layers_of_cations_from_the_top": {"coordination": [4.9, 5.8, 5.8, 5.8, 5.8, 5.8, 5.8, 4.9], "bond_A": [1.875, 1.909, 1.9, 1.898, 1.898, 1.9, 1.909, 1.875], "bader_charge_e": [2.51, 2.52, 2.52, 2.52, 2.52, 2.52, 2.52, 2.51]}, "spacings_between_them_A": [1.993, 1.447, 2.054, 1.414, 2.054, 1.447, 1.993], "their_changes_from_the_crystal's_percent": [-3.1, 2.2, -0.2, -0.1, -0.2, 2.2, -3.1], "each_face's_anions_and_any_foreign_ones_inside": {"top": ["2 O on 3 cations at 1.89 Å, -1.65 e", "2 OH on 2 cations at 1.91 Å, -0.86 e"], "bottom": ["2 O on 3 cations at 1.89 Å, -1.65 e", "2 OH on 2 cations at 1.91 Å, -0.86 e"]}, "cell_A": [[4.75, 0.0, 0.0], [0.0, 5.118, 0.0], [0.0, 0.0, 27.9]], "fractional_positions": {"O": "0.1792 0.4185 0.7487; 0.3209 0.9185 0.7487; 0.8330 0.7943 0.7128; 0.6671 0.2943 0.7128; 0.3411 0.6088 0.6623; 0.1590 0.1088 0.6622; 0.6941 0.9792 0.6247; 0.8060 0.4792 0.6247; 0.3484 0.3475 0.5863; 0.1517 0.8475 0.5863; 0.8471 0.1812 0.5382; 0.6529 0.6812 0.5382; 0.1936 0.5490 0.5000; 0.3064 0.0490 0.5000; 0.8471 0.9169 0.4619; 0.6529 0.4169 0.4619; 0.1516 0.2506 0.4137; 0.3483 0.7506 0.4137; 0.6941 0.1189 0.3753; 0.8059 0.6189 0.3753; 0.3410 0.4893 0.3378; 0.1589 0.9893 0.3378; 0.8329 0.3038 0.2872; 0.6669 0.8039 0.2872; 0.3207 0.1797 0.2513; 0.1791 0.6797 0.2513", "H": "0.0353 0.5553 0.7473; 0.4649 0.0553 0.7473; 0.0351 0.5429 0.2527; 0.4647 0.0429 0.2527", "Al": "0.0099 0.1207 0.7223; 0.4903 0.6207 0.7223; 0.9926 0.7617 0.6508; 0.5075 0.2617 0.6508; 0.0033 0.1969 0.5990; 0.4968 0.6969 0.5990; 0.9998 0.8310 0.5254; 0.5002 0.3310 0.5254; 0.9998 0.2670 0.4747; 0.5002 0.7670 0.4747; 0.4967 0.4012 0.4011; 0.0032 0.9012 0.4011; 0.9925 0.3364 0.3492; 0.5074 0.8364 0.3492; 0.0098 0.9774 0.2778; 0.4901 0.4774 0.2778"}}, "notes_on_the_results": {"doubts": ["It lies on another cut of the crystal than the one that breaks the fewest bonds, on which it ended higher or left its phase. Like films may lie on either cut, and a difference between them can be mainly due to that.", "The bare film that its change counts from lies on another cut of the crystal, so that change includes rearranging the film from one cut to the other."]}, "run_times": ["a crystal's r²SCAN+rVV10 relaxation in VASP, with steps from PET-MAD (10 atoms): 409 s on 8 vCPUs (AMD EPYC).", "a search of the faces with the learned potential PET-MAD, 7 runs (40 to 46 atoms): 87 to 265 s each on 16 vCPUs (AMD EPYC, Intel Xeon).", "a film's r²SCAN+rVV10 relaxation in VASP, with steps from PET-MAD, 4 runs (40 to 46 atoms): 369 to 598 s each on 16 vCPUs (AMD EPYC, Intel Xeon).", "relaxations with the learned potential PET-MAD, 5 runs (40 to 46 atoms): 17 to 35 s each on 8 vCPUs (AMD EPYC).", "a film's single points in VASP, in r²SCAN+rVV10, r²SCAN, PBEsol and the LDA, with Bader's charges by critic2, 2 runs (40 to 46 atoms): 396 to 509 s each on 16 vCPUs (AMD EPYC).", "a film's one-shot HSE06 single point in VASP, after one in r²SCAN+rVV10, 2 runs (40 to 46 atoms): 554 to 819 s each on 16 vCPUs (AMD EPYC, Intel Xeon).", "a crystal's single points in VASP, in r²SCAN+rVV10, r²SCAN, PBEsol and the LDA, with Bader's charges by critic2, 2 runs (10 atoms): 185 to 245 s each on 8 vCPUs (AMD EPYC, Intel Xeon).", "a crystal's one-shot HSE06 single point in VASP, after one in r²SCAN+rVV10 (10 atoms): 186 s on 16 vCPUs (AMD EPYC).", "a crystal's one-shot HSE06 single point in VASP, after one in r²SCAN+rVV10 (10 atoms): 212 s on 8 vCPUs (AMD EPYC).", "a molecule's r²SCAN+rVV10 relaxation in VASP, and its single points in the other functionals (3 atoms): 457 s on 16 vCPUs (AMD EPYC)."]}